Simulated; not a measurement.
{"conductor": "RhAl (CsCl type)", "space_group": "Pm-3m (221)", "shape": "a free-standing (110) film", "atoms_in_the_bare_cut's_repeat": "AlRh", "nominal_thickness_nm_at_r²SCAN's_lattice": 0.21, "series": ["The (110) films of RhAl (CsCl type)"], "about": "The ballistic conductance counts the channels that are open along the current, with the atoms at rest. It's the most that this perfect periodic structure could pass, with ideal contacts, and isn't a resistivity: a real line conducts far less once it's longer than a mean free path, and roughness can scatter its surface's states most.", "method": "Plane-wave PAW DFT in VASP, in r²SCAN, PBEsol and RPBE, at 450 eV, with the datasets Al and Rh_pv, about 15 Å of vacuum and no dipole correction. The structure is r²SCAN's, and in PBEsol and RPBE it's scaled evenly to that method's own bulk volume, without being relaxed again. The self-consistent run, which gives the work function, has a Gaussian smearing of 0.06 eV, and k-points that span 60 Å or more. In its fixed potential we took the bands and their slopes at 2006 k-points in r²SCAN, on a mesh that is 4 times as fine near the Fermi level. Our own script then continued each level linearly across its cell of that mesh, found the chemical potential at 300 K, and averaged the number of open channels over the electrons' energies. The bulk's values are calculated likewise, along the same direction. The nominal thickness is that of a layer that holds the conductor's atoms at the bulk's mean volume for an atom. The excess energy is at 0 K, over as much of the bulk crystal as its atoms make. 1 fΩ m² is 10⁻¹⁵ Ω m², and one quantum is 77.5 µS.", "structure_found_by": "It's a flat cut through the crystal. It keeps r²SCAN's bulk lattice along its plane, in the shortest repeat. PBEsol relaxed all its atoms, both as cut and from a shaken start with no symmetry. The shaken one ended no lower, to within 3 meV, so r²SCAN then relaxed the other. Longer repeats and other packings weren't searched, so it needn't be the lowest form, and a real film might reconstruct or break up. r²SCAN's relaxation has 0.1 eV of smearing, and k-points that span 40 Å or more. With those it also tried a start with parallel moments. The cell is 0.063 eV lower with moments, so it was relaxed again with them, and the other methods start from those. Each method's final run also started from larger moments, whose state is taken, with no further relaxation, if it's over 3 meV lower. Another magnetic order may be lower still.", "tests": "Our sums gave free electrons' exact conductance within 1% in one, two and three dimensions, but they can miscount at a node or a small gap, usually upwards, unless the mesh there is very fine. Several metals' bulk conductances are within about 1% of those that a second code, our DFT code, gave by another method, and CoSi's and CuAl2's within 3%. A finer mesh moved most tested bulks' by at most about 1%. In seven films, of Cu, Ru, Mo, NiAl, MoP, CoSi and NbAs, a cutoff of 600 eV, 5 Å more vacuum, denser k-points or a finer mesh for the bands moved r²SCAN's conductance by at most 1.1%, its excess energy by 0.4% and its work function by 0.03 eV (0.7%). ", "lab_check": "The conductance hasn't been checked against measurements. The work functions missed our check, on 24 clean faces of ten elements, in films of 1.5 nm or more, against Derry, Kern and Worth's recommended values (as arXiv:1902.07811 quotes them). On average r²SCAN's were 0.28 eV (5.9%) off, PBEsol's 0.20 eV (4.2%) and RPBE's 0.41 eV (8.7%), mostly too low, where our mark was 5%. Their changes between faces were 38 to 43% off, against a mark of 35%, though about 89% had the right sign.", "doubts": ["Some of these results are doubtful; see the notes after them."], "results": {"r²SCAN": {"ballistic_conductance_along": {"[001]": {"in_quanta_of_2e2_over_h_per_nm_of_width": 2.8, "per_area_of_the_cross_section_per_fOhm_m2": 1.03, "the_bulk's_per_fOhm_m2": 0.469, "over_the_bulk's": 2.2, "quanta_with_the_chemical_potential_shifted_by_eV": {"-0.2": 2.78, "-0.1": 2.6, "+0.1": 3.13, "+0.2": 3.2}, "percent_in_the_up_spin": 39, "conductivity_over_the_bulk's_if_all_states_had_one_lifetime": 1.47}, "[1-10]": {"in_quanta_of_2e2_over_h_per_nm_of_width": 2.77, "per_area_of_the_cross_section_per_fOhm_m2": 1.02, "the_bulk's_per_fOhm_m2": 0.412, "over_the_bulk's": 2.48, "quanta_with_the_chemical_potential_shifted_by_eV": {"-0.2": 3.04, "-0.1": 2.84, "+0.1": 3.01, "+0.2": 3.37}, "percent_in_the_up_spin": 63, "conductivity_over_the_bulk's_if_all_states_had_one_lifetime": 2.93}}, "density_of_states_at_the_chemical_potential_per_eV_and_atom_of_the_conductor": 0.824, "the_bulk's_density_of_states": 0.217, "work_function_eV": 4.76, "excess_energy_eV_per_atom": 1.713, "excess_energy_per_nominal_surface_J_m2": 2.19, "moments_in_the_atoms'_spheres_muB": {"least": -0.01, "most": 0.58, "sum": 0.57}}, "PBEsol": {"lengths_scaled_by": 0.9982, "ballistic_conductance_along": {"[001]": {"in_quanta_of_2e2_over_h_per_nm_of_width": 3.96, "per_area_of_the_cross_section_per_fOhm_m2": 1.46, "the_bulk's_per_fOhm_m2": 0.482, "over_the_bulk's": 3.03, "quanta_with_the_chemical_potential_shifted_by_eV": {"-0.2": 5.07, "-0.1": 4.24, "+0.1": 3.41, "+0.2": 2.98}, "percent_in_the_up_spin": 24, "conductivity_over_the_bulk's_if_all_states_had_one_lifetime": 1.67}, "[1-10]": {"in_quanta_of_2e2_over_h_per_nm_of_width": 3.39, "per_area_of_the_cross_section_per_fOhm_m2": 1.25, "the_bulk's_per_fOhm_m2": 0.423, "over_the_bulk's": 2.96, "quanta_with_the_chemical_potential_shifted_by_eV": {"-0.2": 3.4, "-0.1": 3.42, "+0.1": 3.21, "+0.2": 3.15}, "percent_in_the_up_spin": 49, "conductivity_over_the_bulk's_if_all_states_had_one_lifetime": 2.53}}, "density_of_states_at_the_chemical_potential_per_eV_and_atom_of_the_conductor": 1.19, "the_bulk's_density_of_states": 0.233, "work_function_eV": 5.19, "excess_energy_eV_per_atom": 1.774, "excess_energy_per_nominal_surface_J_m2": 2.27, "moments_in_the_atoms'_spheres_muB": {"least": -0.01, "most": 0.43, "sum": 0.42}}, "RPBE": {"lengths_scaled_by": 1.0138, "ballistic_conductance_along": {"[001]": {"in_quanta_of_2e2_over_h_per_nm_of_width": 3.82, "per_area_of_the_cross_section_per_fOhm_m2": 1.39, "the_bulk's_per_fOhm_m2": 0.479, "over_the_bulk's": 2.9, "quanta_with_the_chemical_potential_shifted_by_eV": {"-0.2": 3.89, "-0.1": 3.87, "+0.1": 3.43, "+0.2": 2.67}, "percent_in_the_up_spin": 23, "conductivity_over_the_bulk's_if_all_states_had_one_lifetime": 1.57}, "[1-10]": {"in_quanta_of_2e2_over_h_per_nm_of_width": 3.19, "per_area_of_the_cross_section_per_fOhm_m2": 1.16, "the_bulk's_per_fOhm_m2": 0.42, "over_the_bulk's": 2.76, "quanta_with_the_chemical_potential_shifted_by_eV": {"-0.2": 3.16, "-0.1": 3.2, "+0.1": 3.06, "+0.2": 2.95}, "percent_in_the_up_spin": 50, "conductivity_over_the_bulk's_if_all_states_had_one_lifetime": 2.48}}, "density_of_states_at_the_chemical_potential_per_eV_and_atom_of_the_conductor": 1.23, "the_bulk's_density_of_states": 0.254, "work_function_eV": 4.88, "excess_energy_eV_per_atom": 1.451, "excess_energy_per_nominal_surface_J_m2": 1.8, "moments_in_the_atoms'_spheres_muB": {"least": -0.01, "most": 0.47, "sum": 0.46}}, "PBEsol+SOC": {"no_result": "It's magnetic in PBEsol, and we added spin–orbit coupling only where there are no moments."}}, "agreement_on_the_conductance_per_area": {"[001]": {"range_across_methods_as_percent_of_their_mean": 33, "it_is": "above the bulk's in every method"}, "[1-10]": {"range_across_methods_as_percent_of_their_mean": 20, "it_is": "above the bulk's in every method"}}, "inside_the_film": {"about": "In r²SCAN. The shares of the conductance along [001] weigh each state by its projections on the atoms' spheres, which favour d orbitals.", "layers": 1, "percent_of_the_conductance_by_layer_from_the_top": [["AlRh", 100.0]]}, "structure_in_r²SCAN": {"repeat_A": [[2.9774, 0.0, 0.0], [0.0, 4.2107, 0.0]], "currents'_directions": {"[001]": [1.0, 0.0, 0.0], "[1-10]": [0.0, 1.0, 0.0]}, "atoms_A": [["Al", 1.489, 2.105, 7.5], ["Rh", 0.0, 0.0, 7.5]], "their_moments_muB": [-0.01, 0.59]}, "notes_on_the_results": {"doubts": ["It has moments in r²SCAN, unlike the bulk in these runs. r²SCAN tends to overestimate a metal's moments, so they may be too large or spurious."]}, "run_times": ["r²SCAN relaxation of a bulk crystal, in VASP, 2 runs (2 atoms): 19 to 41 s each on 16 vCPUs (AMD EPYC, Intel Xeon).", "r²SCAN bands of a bulk crystal, in VASP (2 atoms): 330 s on 16 vCPUs (AMD EPYC).", "PBEsol relaxation of a bulk crystal, in VASP, 2 runs (2 atoms): 8 to 13 s each on 16 vCPUs (AMD EPYC).", "PBEsol bands of a bulk crystal, in VASP (2 atoms): 99 s on 16 vCPUs (AMD EPYC).", "RPBE relaxation of a bulk crystal, in VASP, 2 runs (2 atoms): 7 to 17 s each on 16 vCPUs (Intel Xeon).", "RPBE bands of a bulk crystal, in VASP (2 atoms): 109 s on 16 vCPUs (AMD EPYC).", "PBEsol bands with spin–orbit coupling of a bulk crystal, in VASP (2 atoms): 433 s on 16 vCPUs (AMD EPYC).", "PBEsol relaxation of a film, in VASP, 2 runs (2 atoms): 26 to 39 s each on 16 vCPUs (AMD EPYC, Intel Xeon).", "r²SCAN relaxation of a film, in VASP, 2 runs (2 atoms): 37 to 121 s each on 16 vCPUs (AMD EPYC).", "r²SCAN single point of a film, in VASP, 2 runs (2 atoms): 74 to 198 s each on 16 vCPUs (AMD EPYC, Intel Xeon).", "r²SCAN bands of a film, in VASP (2 atoms): 3,278 s on 16 vCPUs (AMD EPYC).", "r²SCAN single point of a bulk crystal, in VASP (2 atoms): 133 s on 16 vCPUs (Intel Xeon).", "PBEsol bands of a film, in VASP (2 atoms): 966 s on 16 vCPUs (Intel Xeon).", "PBEsol single point of a film, in VASP (2 atoms): 100 s on 16 vCPUs (AMD EPYC).", "PBEsol single point of a bulk crystal, in VASP (2 atoms): 116 s on 16 vCPUs (Intel Xeon).", "RPBE bands of a film, in VASP (2 atoms): 693 s on 16 vCPUs (AMD EPYC).", "RPBE single point of a film, in VASP (2 atoms): 82 s on 16 vCPUs (AMD EPYC).", "RPBE single point of a bulk crystal, in VASP (2 atoms): 53 s on 16 vCPUs (Intel Xeon)."]}